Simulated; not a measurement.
{"guest": "Rh", "face": "Ir(100)", "about": "Rh in place of Ir, from the face inwards. That bears on whether it gathers at the face of a growing film of Ir, or is buried in it. The real clean face rebuilds into a denser layer, for which this cell has no room.", "method": "Plane-wave PAW DFT in VASP 6.6.1, with its usual datasets at 450 eV. rev-vdW-DF2 made the structures, from the proposals of the learned potential PET-MAD. RPBE, BEEF-vdW and r²SCAN+rVV10 are single points on those, with all lengths scaled to each one's own lattice. The face is an ideal one, in a small cell with no other defect, and energies are electronic unless they say otherwise. The slab is Ir48, 9.6 Å thick with its lowest 16 atoms held, in a cell of 0.60 nm² by 23.2 Å. Its k-mesh is 3×3 for structures and 5×5 for energies, which are extrapolated from a Gaussian smearing of 0.2 eV, and have a dipole correction. The slab's runs have no spin, and each state was tested for a magnet from one start in rev-vdW-DF2. Against rev-vdW-DF2's, lengths are +0.7% in RPBE, +0.6% in BEEF-vdW, -0.4% in r²SCAN+rVV10. The guest is counted from solid Rh, and the atom that it replaces from solid Ir.", "search": "One Ir atom was replaced in each of 3 of its planes. At each site, PET-MAD relaxed 32 starts up to 1.5 Å off the site, and DFT the lowest one or two that stayed within 2.4 Å of it and left the other atoms on theirs. Any structure in which whole planes of the film had slid was set aside, even if lower, since these values are for the unfaulted film. The guest may be lower between the atoms, on top of the face, or where a neighbour has filled the site, none of which is sought here, and nor is any barrier.", "known_errors": ["Our check against measurements, mostly quoted ones, had only lone atoms in pure metals, with no halogen and only two on a lattice site. It added the interstitials' zero-point energies. For the deepest H's energy against the enthalpy of solution in the bulk, in 14 cases (H), rev-vdW-DF2 was off by a mean 0.11 eV (24% of their mean size), and by 21% in the changes between them, which met our mark. The first figure is 42% in RPBE, 52% in BEEF-vdW and 23% in r²SCAN+rVV10. For the face's state against the deepest, beside the enthalpy of segregation, in 15 cases (C, S, Si and H), rev-vdW-DF2 was off by a mean 0.29 eV (23% of their mean size), and by 56% in the changes between them, which missed our mark. The first figure is 25% in RPBE, 25% in BEEF-vdW and 30% in r²SCAN+rVV10. Those on a lattice site were off by 0.70 eV (50%) and 0.75 eV (79%), against measurements that we had marked beforehand as weak.", "In random samples, the differences between a case's states and tops moved by a mean 0.01 eV (1% of their mean size) and at most 0.10 eV, in 174 cases, with two more k-points each way in rev-vdW-DF2. Lone atoms' formation energies then moved by a mean 0.01 eV (1% of their mean size) and at most 0.14 eV, in 171 cases. The Bader charges' grid wasn't tested.", "Our DFT code, a second code with its own datasets, differed on the energies between states and tops by a mean 0.02 eV (1% of their mean size) and at most 0.14 eV, in 122 cases, and in r²SCAN+rVV10 by a mean 0.02 eV (1% of their mean size) and at most 0.15 eV, in 122 cases. It didn't repeat the formation energies.", "On lattice sites, a larger slab moved those differences in rev-vdW-DF2 by a mean 0.11 eV (13% of their mean size) and at most 0.53 eV, in 18 cases, and the formation energies by a mean 0.09 eV (5% of their mean size) and at most 0.59 eV, in 20 cases.", "Between the atoms, a larger slab moved those differences in rev-vdW-DF2 by a mean 0.08 eV (4% of their mean size) and at most 0.37 eV, in 9 cases, and the formation energies by a mean 0.05 eV (4% of their mean size) and at most 0.20 eV, in 9 cases.", "With three times the starts, on the same potential, 1 of 119 states and 1 of 15 tops were new or over 0.05 eV lower."], "sites": [{"site_under_the_outermost_atoms_Å": 0.0, "the_guest_lies": "in the site", "formation_energy_eV": {"rev-vdW-DF2": -0.3, "RPBE": -0.3, "BEEF-vdW": -0.31, "r²SCAN+rVV10": -0.3, "range": "0.01 eV, 3% of their mean size", "signs": "agree"}, "energy_over_that_at_3.8_Å_eV": {"rev-vdW-DF2": -0.21, "RPBE": -0.21, "BEEF-vdW": -0.24, "r²SCAN+rVV10": -0.2, "range": "0.04 eV, 19% of their mean size", "signs": "agree"}, "in_rev-vdW-DF2": {"move_off_the_site_Å": 0.03, "height_over_the_clean_face's_outermost_atoms_Å": 0.03, "nearest_neighbours_Å": {"Ir": [2.67, 2.67, 2.67, 2.67, 2.75, 2.75, 2.75, 2.75]}, "bader_charge_e": 0.06, "largest_move_of_a_film_atom_Å": 0.02, "it_and_its_neighbours_Å": "Rh 0.00 0.00 0.03; Ir 0.00 -1.92 -1.81; Ir 0.00 1.92 -1.81; Ir -1.92 0.00 -1.81; Ir 1.92 0.00 -1.81; Ir -1.94 1.94 0.00; Ir 1.94 -1.94 0.00; Ir 1.94 1.94 0.00; Ir -1.94 -1.94 0.00"}}, {"site_under_the_outermost_atoms_Å": 1.8, "the_guest_lies": "in the site", "formation_energy_eV": {"rev-vdW-DF2": -0.06, "RPBE": -0.05, "BEEF-vdW": -0.04, "r²SCAN+rVV10": -0.07, "range": "0.03 eV, of values near zero", "signs": "agree"}, "energy_over_that_at_3.8_Å_eV": {"rev-vdW-DF2": 0.03, "RPBE": 0.04, "BEEF-vdW": 0.03, "r²SCAN+rVV10": 0.03, "range": "0.01 eV, of values near zero", "signs": "too near zero to tell"}, "in_rev-vdW-DF2": {"move_off_the_site_Å": 0.02, "height_over_the_clean_face's_outermost_atoms_Å": -1.84, "nearest_neighbours_Å": {"Ir": [2.65, 2.65, 2.65, 2.66, 2.73, 2.73, 2.73, 2.73, 2.73, 2.73, 2.73, 2.73]}, "bader_charge_e": 0.16, "largest_move_of_a_film_atom_Å": 0.02, "it_and_its_neighbours_Å": "Rh 0.00 0.00 -1.84; Ir -1.92 0.00 -0.01; Ir 0.00 -1.92 -0.01; Ir 1.92 0.00 -0.01; Ir 0.00 1.92 -0.01; Ir 0.00 1.93 -3.77; Ir 1.93 0.00 -3.77; Ir -1.93 0.00 -3.77; Ir 0.00 -1.93 -3.77; Ir 1.93 1.93 -1.83; Ir -1.93 -1.93 -1.83; Ir 1.93 -1.93 -1.83; Ir -1.93 1.93 -1.83"}}, {"site_under_the_outermost_atoms_Å": 3.8, "the_guest_lies": "in the site", "formation_energy_eV": {"rev-vdW-DF2": -0.09, "RPBE": -0.09, "BEEF-vdW": -0.08, "r²SCAN+rVV10": -0.1, "range": "0.02 eV, of values near zero", "signs": "agree"}, "in_rev-vdW-DF2": {"move_off_the_site_Å": 0.0, "height_over_the_clean_face's_outermost_atoms_Å": -3.77, "nearest_neighbours_Å": {"Ir": [2.73, 2.73, 2.73, 2.73, 2.73, 2.73, 2.73, 2.73, 2.74, 2.74, 2.74, 2.74]}, "bader_charge_e": 0.09, "largest_move_of_a_film_atom_Å": 0.01, "it_and_its_neighbours_Å": "Rh 0.00 0.00 -3.77; Ir 1.93 -1.93 -3.77; Ir 1.93 1.93 -3.77; Ir -1.93 -1.93 -3.77; Ir -1.93 1.93 -3.77; Ir 1.93 0.00 -5.70; Ir 0.00 1.93 -5.70; Ir 0.00 -1.93 -5.70; Ir -1.93 0.00 -5.70; Ir -1.93 0.00 -1.83; Ir 0.00 1.93 -1.83; Ir 0.00 -1.93 -1.83; Ir 1.93 0.00 -1.83"}}], "run_times": ["rev-vdW-DF2 single points on a crystal at several volumes in VASP, 2 runs (1 atoms): 359 to 361 s each on 16 vCPUs (AMD EPYC).", "RPBE single points on a crystal at several volumes in VASP, 2 runs (1 atoms): 28 to 35 s each on 16 vCPUs (AMD EPYC, Intel Xeon).", "BEEF-vdW single points on a crystal at several volumes in VASP, 2 runs (1 atoms): 226 to 242 s each on 16 vCPUs (Intel Xeon).", "r²SCAN+rVV10 single points on a crystal at several volumes in VASP, 2 runs (1 atoms): 80 to 82 s each on 16 vCPUs (AMD EPYC).", "a search with the learned potential PET-MAD, 4 runs (48 atoms): 39 to 54 s each on 16 vCPUs (AMD EPYC).", "rev-vdW-DF2 relaxation of a slab in VASP, with the learned potential PET-MAD choosing the steps, 5 runs (48 atoms): 391 to 837 s each on 16 vCPUs (AMD EPYC, Intel Xeon).", "rev-vdW-DF2 single point on a slab in VASP, with Bader's charges by critic2, 4 runs (48 atoms): 363 to 593 s each on 16 vCPUs (AMD EPYC, Intel Xeon).", "RPBE, BEEF-vdW and r²SCAN+rVV10 single points on a slab in VASP, 4 runs (48 atoms): 1,928 to 2,249 s each on 16 vCPUs (AMD EPYC, Intel Xeon).", "rev-vdW-DF2 test for spin in VASP, 4 runs (48 atoms): 672 to 5,096 s each on 16 vCPUs (AMD EPYC, Intel Xeon)."]}